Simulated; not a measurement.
{"material": "amorphous Si₉₅B₅ oxynitride with 58% N", "family": "silicate glasses and oxynitrides", "design": {"base": "Si", "second": "B", "second_percent": 5, "third": null, "third_percent": 0, "fourth": null, "fourth_percent": 0, "nitrogen": 58}, "nominal_atomic_percent": {"B": 1.98, "N": 35.08, "O": 25.41, "Si": 37.53}, "method": "The learned potential PET-MAD-S 1.6 cooled 6 melts of about 101 atoms (starting temperature 4000 to 4400 K) at 110 to 120 K/ps, with its pressure corrected to DFT's, to 45% of their starting temperature, and then to 300 K in a few ps. r²SCAN+rVV10 then relaxed each glass's atoms and volume at 0 K. Springs kept the hot anions from pairing. So fast a quench leaves more disorder than a real glass has, and the composition may really crystallise or unmix. VASP then calculated the cells in r²SCAN+rVV10 at one k-point, without spin. A cell counts as relaxed if no force is over 0.15 eV/Å. A learned potential proposes how the ions follow a strain or a field, and directions in which it slides are pinned. That can leave one cell's modulus a fifth too high. The moduli are Voigt's averages, an upper bound. Neighbours are counted within 1.32 times the cation's usual distance to its three nearest anions, and their means are over the cations. The mean bond length averages each kind of bond's median. The formation energy is from the elements' crystals and molecules, whose runs had their own cutoff and k-meshes, with no correction. The electrons' responses are plain r²SCAN's. The spectrum is VASP's, of independent electrons on a 2×2×2 mesh, with the empty bands raised by HSE06's shift. Tauc's line is fitted where α is 30,000 to 200,000 per cm, and no gap is given where it ends well below the cells' lowest transitions. The index is at 633 nm, from ε∞ in a finite field, with that spectrum's dispersion.", "check_against_measurements": {"summary": "Against measurements on dense films and bulk glasses of oxides and oxynitrides, this method's mean error, and its root-mean-square error in a change, were: density 1% low and 5% (45 cases); Young's modulus 18% low and 21% (29 cases); index 1% high and 3% (34 cases); dielectric constant κ 3% low and 37% (76 cases); Tauc gap 13% low and 23% (31 cases, and 1 with no value). Over amorphous materials of all sorts, they were 1% high and 2% for 50 bond lengths, and 1% high and 13% for 53 coordination numbers. No formation energy or thermal conductivity was compared.", "properties": {"density": {"bar": "met", "least_change_taken_as_resolved": "12%"}, "Young's modulus": {"bar": "missed, with an error in a change of 21% (23% among films), against a bar of 11% and 64% for predicting no change", "least_change_taken_as_resolved": "26%"}, "refractive index": {"bar": "missed, with an error in a change of 4.1% among films, against a bar of 3.5% and 19% for predicting no change", "least_change_taken_as_resolved": "7%"}, "dielectric constant κ": {"bar": "missed, with an error in a change of 37% (45% among films), against a bar of 15% and 90% for predicting no change", "least_change_taken_as_resolved": "57%"}, "Tauc gap": {"bar": "missed, with an error in a change of 23%, against a bar of 9% and 39% for predicting no change", "least_change_taken_as_resolved": "26%"}, "mean bond length": {"bar": "missed, with an error in a change of 2.7% among films, against a bar of 2% and 22% for predicting no change", "least_change_taken_as_resolved": "4%"}, "mean coordination number": {"bar": "missed, with an error in a change of 13% (15% among films), against a bar of 10% and 69% for predicting no change", "least_change_taken_as_resolved": "17%"}}}, "density_g_per_cm3": {"mean": 2.728, "standard_error": 0.062, "cells": 6}, "youngs_modulus_gpa": {"mean": 173.189, "standard_error": 9.421, "cells": 6}, "refractive_index": {"mean": 1.807, "standard_error": 0.019, "cells": 3}, "static_dielectric_constant": {"mean": 6.339, "standard_error": 0.165, "cells": 3}, "tauc_gap_ev": {"mean": 5.287, "standard_error": 0.178, "cells": 3}, "mean_coordination": {"mean": 3.946, "standard_error": 0.017, "cells": 6}, "mean_bond_length_angstrom": {"mean": 1.691, "standard_error": 0.002, "cells": 6}, "formation_energy_ev_per_atom": {"mean": -1.746, "standard_error": 0.009, "cells": 6}, "reuss_lower_bound_on_youngs_modulus_gpa": 167.086, "neighbours": {"B": {"N": {"number": 2.0, "median_distance_angstrom": 1.448}, "O": {"number": 0.917, "median_distance_angstrom": 1.382}}, "N": {"B": {"number": 0.113, "median_distance_angstrom": 1.448}, "Si": {"number": 2.844, "median_distance_angstrom": 1.734}}, "O": {"B": {"number": 0.071, "median_distance_angstrom": 1.382}, "Si": {"number": 1.981, "median_distance_angstrom": 1.634}}, "Si": {"N": {"number": 2.656, "median_distance_angstrom": 1.734}, "O": {"number": 1.344, "median_distance_angstrom": 1.634}}}, "spectrum": {"note": "Near and below the gap it includes the defect states that so fast a quench leaves.", "photon_energy_ev": [4.3, 4.8, 5.3, 5.8, 6.3, 6.8, 7.3, 7.8, 8.3], "epsilon_2": [0.024, 0.055, 0.085, 0.149, 0.377, 0.648, 1.01, 1.419, 1.998]}, "notes_on_the_results": {"remarks": ["Cell 2 gave no response to a field. Its gap in r²SCAN is under 0.25 eV, which is too narrow for a finite field.", "HSE06's highest filled and lowest empty levels at Γ, which may be a defect's, lie 3.36, 0.17, 4.70, 4.78 eV apart in the cells. It puts the six levels on each side of the gap 0.90 eV further apart, on average, than r²SCAN does.", "Tauc's line is fitted to the cells' mean r²SCAN spectrum of independent electrons, raised by that much, where α is 30,000 to 200,000 cm⁻¹. α first reaches 10,000 cm⁻¹ at 5.45 eV and 100,000 cm⁻¹ at 6.80 eV, in the mean spectrum without one cell whose r²SCAN gap is under 1 eV and under half of the widest cell's.", "The cells' own indices are 1.834, 1.815, 1.770, and those cells' mean density is 2.790 g/cm³."]}, "run_times": ["melt and quench on the learned potential PET-MAD-S 1.6 (with VASP's single points, to correct its pressure), 6 runs (96 to 104 atoms): 7,238 to 11,504 s each on 4 vCPUs (AMD EPYC).", "r²SCAN+rVV10 relaxation in VASP, 6 runs (96 to 104 atoms): 246 to 3,283 s each on 16 vCPUs (AMD EPYC).", "r²SCAN response to a field in VASP, 3 runs (96 to 101 atoms): 1,043 to 1,639 s each on 16 vCPUs (AMD EPYC).", "r²SCAN+rVV10 force constants in VASP, 3 runs (96 to 101 atoms): 333 to 798 s each on 16 vCPUs (AMD EPYC, Intel Xeon).", "r²SCAN+rVV10 elastic constants in VASP, 6 runs (96 to 104 atoms): 488 to 3,379 s each on 16 vCPUs (AMD EPYC, Intel Xeon).", "HSE06 levels in VASP, 4 runs (96 to 104 atoms): 106 to 2,250 s each on 16 vCPUs (AMD EPYC).", "r²SCAN optical spectrum in VASP, 4 runs (96 to 104 atoms): 477 to 1,410 s each on 16 vCPUs (AMD EPYC).", "r²SCAN response to a field in VASP, with no result: 643 s on 16 vCPUs (AMD EPYC)."]}